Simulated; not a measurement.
{"property": "how strain changes a hop's barrier", "host": "4H-SiC", "formula": "SiC", "defect": "Se on a site of Si paired with a vacancy of Si", "symbol": "Se_Si–v_Si", "method": "Plane-wave PAW DFT, in a supercell of 160 sites with one k-point away from Γ, Gaussian smearing of 0.01 eV and no symmetry, at 0 K and without vibrations, dispersion or spin–orbit coupling. The starts are the lowest form and the highest saddle of the lowest path for long-range travel that a search with elastic bands had found in r²SCAN, without strain and with an older build. That path keeps the vacancy within 4.4 Å of the guest. r²SCAN relaxed the atoms to 0.005 eV/Å without strain, and to 0.01 at each strain of the series. The saddle, to twice those forces, came from a minimum-mode search that tested its curvature and order once but not its ends, and was mostly followed by relaxations across that mode and our own Newton steps along it. HSE06 and PBEsol each moved the atoms again, without strain. Each method has its own lattice and elastic constants, and its cutoff's middle is 450 eV in r²SCAN, 390 eV in HSE06 and 390 eV in PBEsol. Each relaxed cell was searched for lower electronic states. A strained one starts from the unstrained structure and magnetic order, so another form may come lower under strain. Dipoles come from the stress less the perfect supercell's, averaged over the defect's own symmetry. Charged formation energies have Kumagai and Oba's correction, with r²SCAN's static permittivity and its slope in the strain. Their dipoles take the band edge's own slope, in place of the program's estimated offset. A barrier is a plain difference of energies.", "known_error": "This kind missed its check against measurements. The main methods missed five measured migration volumes, all small, by 93% of their mean size on average. Only one was in a host with a gap, germanium, where r²SCAN has the right sign but over twice the size. No saddle's anisotropy was checked. A migration volume can depend on the supercell's size, mostly in oxides and Ge. In r²SCAN a larger supercell changed 13 of 77 migration volumes by over 10% and 0.5 Å³, with a median of 19% among those. Ten of them were among the 32 in oxides, and two among the five in Ge.", "definitions": "Strain and stress are positive in tension. The conventional cell's a lies along x and its b in the plane of x and y, and tensors are listed as xx, yy, zz, yz, xz and xy. The elastic dipole is minus the formation energy's slope in the strain, with the atoms' chemical potentials fixed. The relaxation volume is that energy's slope in the pressure, where 1 Å³ is 6.24 meV/GPa. It's the crystal's change of volume at a fixed number of sites. An atom's listed neighbours are only its nearest, and may leave out bonds that are over about a tenth longer. So these volumes and the series leave out the new site that a vacancy's atom may take elsewhere, which its formation volume and enthalpy would include. A charged defect's values depend on where its electrons go, and have the Fermi level tied to the valence band's top unless they name the conduction band. Where a strain splits either edge, dipoles and slopes take its mean. The barrier is the saddle's energy over the lowest form's, which needn't lie beside it, and leaves out the defect's formation. The migration dipole is the saddle's less the mean over the lowest form's orientations, and a positive migration volume means that pressure raises the barrier. Under biaxial strain the crystal is a film on the named plane with a free face, and under uniaxial stress a bar along the named direction with free sides, both by linear elasticity. Slopes are for the printed orientation under each equivalent plane or direction. The series takes at each sign the one that lowers the energy most, as if the defect could turn, and does so for the form and the saddle separately, so it gives the easiest copy of this hop, which needn't be enough for long-range travel. The barrier's slopes hold only while a strain splits the lowest form's orientations by less than kT.", "notes": ["Another path's top lay within 0.15 eV of this saddle, and could come lower under strain.", "This charge needn't be the stable one at a given Fermi level.", "Without strain, one such path runs only within one plane, or any equivalent one, and the search found none as low that spreads further."], "host_crystal": {"space_group": "P6_3mc", "a_b_c_Å": {"r²SCAN": [3.078, 3.078, 10.077], "HSE06": [3.073, 3.073, 10.056], "PBEsol": [3.078, 3.078, 10.075]}, "volume_per_atom_Å3": {"r²SCAN": 10.33, "HSE06": 10.28, "PBEsol": 10.33}, "bulk_modulus_GPa": {"r²SCAN": 227, "HSE06": 233, "PBEsol": 222}, "elastic_constants_in_r²SCAN_GPa": {"C11": 524, "C12": 108, "C13": 51, "C33": 573, "C44": 172, "C66": 208}, "band_gap_eV": {"r²SCAN": 2.61, "HSE06": 3.15, "PBEsol": 2.12}, "gap_under_pressure_meV_per_GPa": {"r²SCAN": 2.2, "HSE06": 2.4, "PBEsol": 1.1}}, "lowest_form": {"charge": -2, "net_spin_μB": 0, "structure_in_r²SCAN": {"point_group_within_0.1_Å": "1", "in_words": "One Se has 1 C at 2.12 Å and 2 Si at 2.28 to 2.30 Å, and lies 0.43 Å from a site of C, which in the perfect crystal has 4 neighbours at a mean 1.89 Å. One C has 3 C at 1.63 to 1.64 Å and 1 Se at 2.12 Å, and lies 0.22 Å from a site of Si, which in the perfect crystal has 4 neighbours at a mean 1.89 Å. A site of Si, which in the perfect crystal has 4 neighbours at a mean 1.89 Å, is empty, with 1 Se at 1.49 Å and 3 C at 2.03 to 2.10 Å from its middle.", "nearest_atoms_Å": ["C 1.73 -0.27 0.20", "Se -0.21 0.43 -0.31", "C 1.61 -1.77 -0.42", "C 2.95 0.61 -0.42", "C 1.61 -0.19 1.83", "C -3.15 0.81 -0.59", "C -1.50 -0.15 2.21", "C -1.52 -2.13 -0.60", "Si 0.00 2.65 0.18", "Si -0.01 0.71 -2.58"]}, "Bader_charges_and_volumes_in_r²SCAN": "Se -0.73 e and 20.8 Å³; C -0.07 e and 7.6 Å³; the perfect host's C -2.89 e and 16.4 Å³; the perfect host's Si +2.89 e and 4.2 Å³", "elastic_dipole_eV": {"r²SCAN": [-3.6, 0.2, 9.5, 0.4, 3.9, -4.9], "HSE06": [-3.9, -0.3, 8.7, 0.4, 3.8, -4.7], "PBEsol": [-6.2, -2.0, 7.5, 0.1, 3.9, -4.6]}, "relaxation_volume_Å3": {"r²SCAN": 1.5, "HSE06": 1.1, "PBEsol": -0.1}, "relaxation_volume_with_the_Fermi_level_at_the_conduction_band_Å3": {"r²SCAN": 0.8, "HSE06": 0.3, "PBEsol": -0.5}}, "saddle": {"charge": -2, "net_spin_μB": 0, "structure_in_r²SCAN": {"point_group_within_0.1_Å": "m", "in_words": "One Se has 4 C at 1.85 to 1.95 Å, and lies on a site of Si, which in the perfect crystal has 4 neighbours at a mean 1.89 Å. One Si lies between the sites, with 1 C at 1.71 Å and 1 Si at 2.44 Å. A site of Si, which in the perfect crystal has 4 neighbours at a mean 1.89 Å, is empty, with 4 C at 1.91 to 2.02 Å from its middle. A site of Si, which in the perfect crystal has 4 neighbours at a mean 1.89 Å, is empty, with 4 C at 1.91 to 2.01 Å from its middle.", "nearest_atoms_Å": ["Se -0.01 -0.76 1.94", "Si 0.01 0.54 -0.59", "C 0.01 -0.94 -1.44", "C -1.45 0.15 1.24", "C 1.44 0.16 1.24", "C 0.00 -0.80 3.86", "C -1.39 1.94 -1.27", "C 1.39 1.95 -1.27", "C -0.01 -2.58 1.22", "C 3.17 -0.83 -1.33", "C -3.19 -0.85 -1.33", "Si 0.00 2.98 -0.69"]}, "Bader_charges_and_volumes_in_r²SCAN": "Se +0.89 e and 12.4 Å³; Si +2.55 e and 5.8 Å³", "elastic_dipole_eV": {"r²SCAN": [-5.0, 11.4, 12.6, 5.0, 0.0, 0.0], "HSE06": [-5.6, 11.1, 11.4, 4.9, 0.0, 0.0], "PBEsol": [-6.2, 9.4, 10.7, 4.3, 0.0, 0.0]}, "relaxation_volume_Å3": {"r²SCAN": 4.5, "HSE06": 3.9, "PBEsol": 3.4}, "relaxation_volume_with_the_Fermi_level_at_the_conduction_band_Å3": {"r²SCAN": 3.8, "HSE06": 3.2, "PBEsol": 3.0}}, "hop": {"largest_moves_between_its_ends": "Si by (3.0, 0.0, 0.0) Å", "barrier_eV": {"r²SCAN": 5.15, "HSE06": 5.26, "PBEsol": 5.22}, "migration_dipole_eV": {"r²SCAN": [-3.3, 13.1, 3.1, 5.0, 0.0, 0.0], "HSE06": [-3.4, 13.2, 2.7, 4.9, 0.0, 0.0], "PBEsol": [-2.1, 13.6, 3.2, 4.3, 0.0, 0.0]}, "migration_volume_Å3": {"r²SCAN": 3.0, "HSE06": 2.9, "PBEsol": 3.5}, "slopes_of_the_barrier": {"meV_per_%_of_biaxial_strain": {"(0 0 1)": {"r²SCAN": -93, "HSE06": -93, "PBEsol": -108}}, "meV_per_%_of_strain_under_uniaxial_stress": {"[1 0 0]": {"r²SCAN": 61, "HSE06": 64, "PBEsol": 53}, "[1 1 0], [0 1 0]": {"r²SCAN": -86, "HSE06": -87, "PBEsol": -90}}}, "classical_rates_with_an_assumed_prefactor_of_1e13_per_s": {"at_400_°C": {"log10_of_hops_per_s": {"r²SCAN": -25.6, "HSE06": -26.4, "PBEsol": -26.1}, "factor_at_1_GPa_of_pressure": {"r²SCAN": 0.72, "HSE06": 0.73, "PBEsol": 0.68}, "range_of_the_methods_in_decades": 0.8}, "at_1000_°C": {"log10_of_hops_per_s": {"r²SCAN": -7.4, "HSE06": -7.8, "PBEsol": -7.7}, "factor_at_1_GPa_of_pressure": {"r²SCAN": 0.84, "HSE06": 0.85, "PBEsol": 0.82}, "range_of_the_methods_in_decades": 0.4}}}, "agreement_of_the_methods": "Each of the defect's volumes and slopes has 3 methods. Of the 8 that aren't close to zero, they differ on the sign of 2 (the volume of the lowest form and the volume of the lowest form at the conduction band), and their range is a median 20% of the largest size.", "series_in_r²SCAN": {"hydrostatic_pressure": {"volume_change_%": [-1.5, 0.0, 1.5], "pressure_GPa": [3.51, 0.0, -3.3], "lowest_form": {"mean_distance_from_Se_to_its_1_nearest_C_Å": [2.117, 2.123, 2.128], "mean_distance_from_an_empty_site_of_Si_to_its_neighbours_less_any_that_has_left_its_site_Å": [1.906, 1.93, 1.954]}, "saddle": {"mean_distance_from_Se_to_its_4_nearest_C_Å": [1.884, 1.893, 1.902], "mean_distance_from_an_empty_site_of_Si_to_its_neighbours_less_any_that_has_left_its_site_Å": [1.95, 1.968, 1.986]}, "barrier_eV": [5.215, 5.151, 5.086]}, "biaxial_strain_on_(0 0 1)": {"strain_%": [-2.0, -1.0, 0.0, 1.0, 2.0], "stress_GPa": [-13.58, -6.51, 0.0, 5.98, 11.45], "volume_change_per_unit_strain": 1.82, "lowest_form": {"mean_distance_from_Se_to_its_1_nearest_C_Å": [2.104, 2.114, 2.123, 2.131, 2.139], "mean_distance_from_an_empty_site_of_Si_to_its_neighbours_less_any_that_has_left_its_site_Å": [1.866, 1.897, 1.93, 1.964, 1.999]}, "saddle": {"mean_distance_from_Se_to_its_4_nearest_C_Å": [1.872, 1.882, 1.893, 1.904, 1.916], "mean_distance_from_an_empty_site_of_Si_to_its_neighbours_less_any_that_has_left_its_site_Å": [1.927, 1.948, 1.968, 1.988, 2.008]}, "barrier_eV": [5.344, 5.246, 5.151, 5.061, 4.976]}, "uniaxial_stress_along_[1 0 0]_unless_another_is_named": {"strain_%": [-1.0, 0.0, 1.0], "stress_GPa": [-5.12, 0.0, 4.86], "volume_change_per_unit_strain": 0.73, "lowest_form": {"direction": ["[1 1 0]", null, "[0 1 0]"], "mean_distance_from_Se_to_its_1_nearest_C_Å": [2.131, 2.123, 2.136], "mean_distance_from_an_empty_site_of_Si_to_its_neighbours_less_any_that_has_left_its_site_Å": [1.919, 1.93, 1.941]}, "saddle": {"direction": ["[1 0 0]", null, "[1 1 0]"], "mean_distance_from_Se_to_its_4_nearest_C_Å": [1.89, 1.893, 1.898], "mean_distance_from_an_empty_site_of_Si_to_its_neighbours_less_any_that_has_left_its_site_Å": [1.96, 1.968, 1.976]}, "barrier_eV": [5.128, 5.151, 5.123]}}, "run_times": ["r²SCAN relaxation and search for lower states of the perfect supercell, in the DFT code (160 atoms): 68 s on 8 vCPUs (AMD EPYC).", "r²SCAN relaxation and search for lower states, in the DFT code (159 atoms): 264 s on 8 vCPUs (Intel Xeon).", "r²SCAN relaxations and searches for lower states under strain of the perfect supercell, in the DFT code, 5 runs (160 atoms): 83 to 167 s each on 8 vCPUs (AMD EPYC).", "r²SCAN relaxations and searches for lower states under strain, in the DFT code (159 atoms): 725 s on 8 vCPUs (Intel Xeon).", "r²SCAN saddle search and search for lower states, in the DFT code (159 atoms): 564 s on 8 vCPUs (Intel Xeon).", "r²SCAN saddle searches and searches for lower states under strain, in the DFT code (159 atoms): 1,697 s on 8 vCPUs (Intel Xeon).", "HSE06 relaxation and search for lower states of the perfect supercell, in the DFT code (160 atoms): 23 s on one H100.", "HSE06 relaxation and search for lower states, in the DFT code (159 atoms): 24 s on one H100.", "HSE06 saddle search and search for lower states, in the DFT code (159 atoms): 20 s on one H100.", "PBEsol relaxation and search for lower states of the perfect supercell, in the DFT code (160 atoms): 33 s on 8 vCPUs (AMD EPYC).", "PBEsol relaxation and search for lower states, in the DFT code (159 atoms): 217 s on 8 vCPUs (Intel Xeon).", "PBEsol saddle search and search for lower states, in the DFT code (159 atoms): 118 s on 8 vCPUs (Intel Xeon)."]}